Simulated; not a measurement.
{"formula": "Pa3Be2Si4", "space_group": "C2/m", "property": "orbital make-up of the electronic states", "method": {"name": "r²SCAN, with Löwdin's projections of the states", "program": "our DFT code", "known_error": "In our tests on 61 crystals, our DFT code and VASP agreed within 0.05 eV on a centre and 1 point on a share nine times in ten, but another choice of orbitals often changes a share by 10 to 60% of itself, and typically moves a centre by 0.1 eV, or by 0.3 for an early metal's d and 0.7 for a metal's p."}, "notes": ["Our DFT code projects the states on free atoms' orbitals, made orthogonal by Löwdin's method, and our own script averages over energy, so counts and shares are approximate.", "A shell's centre is the mean energy of the middle 80% of its filled states, over all its element's atoms, and its marks are the means around their 10% and 90% points. Its count includes its share of the bonds, so a formally empty shell has one too.", "Energies are from the Fermi level, and states are counted down to −12 eV, or −17 for Pa 6d and Si 3p. A shell may have gaps between its marks, so its centre is a mean and needn't be a level. Weight in a distant band can pull a mark far out, and the centre too.", "In reality the 5f states of Pa are much changed by spin–orbit coupling and by correlation, which are left out, so their figures are only a rough guide.", "Densities of states are of both spins, and are converged to about 5%, except beside narrow peaks and in dips. Those at the Fermi level are averaged over about 0.1 eV, so beside a steep edge they take in its tail.", "The rest of the states lies in shells that aren't named, such as most elements' outer s, or in no orbital, as between the atoms. Most metals' empty p shells aren't projected on, so their neighbours' counts and shares take in part of that weight.", "The d shell of Pa is wide enough to take in part of the neighbours' states, so its weight in the filled states and at the Fermi level can be too high.", "The remaining notes are on the crystal's structure and ground state.", "Few compounds of Pa have been made, so a missing competing phase is likelier than usual.", "DFT can miss strong correlation in the 5f bands of protactinium, so the real states at the Fermi level may be quite different."], "values": {"filled_shells": {"Pa 6d": {"electrons_per_atom": 3.1, "centre_eV": -2.94, "lower_mark_eV": -8.0, "upper_mark_eV": -0.7}, "Pa 5f": {"electrons_per_atom": 1.6, "centre_eV": -0.92, "lower_mark_eV": -3.8, "upper_mark_eV": -0.1}, "Si 3p": {"electrons_per_atom": 2.5, "centre_eV": -3.56, "lower_mark_eV": -6.9, "upper_mark_eV": -1.5}}, "states_at_the_fermi_level_per_eV_per_atom": 0.8, "mean_states_per_eV_per_atom_in_ranges_from_the_fermi_level": {"−1.5 to 0 eV": 0.58, "−0.3 to 0 eV": 0.9, "0 to 0.3 eV": 0.91, "0 to 1.5 eV": 2.49}, "shares_at_the_fermi_level_percent": {"Pa 5f": 66, "Pa 6d": 16, "Si 3p": 8, "the rest": 10}, "states_at_the_fermi_level_per_eV_per_atom_of_its_element": {"Pa 6d": 0.39, "Pa 5f": 1.58, "Si 3p": 0.13}}, "structure": {"cell": {"a": 10.573, "b": 3.854, "c": 7.825, "beta": 97.44}, "sites": [["Pa", "2a", 0, 0, 0], ["Pa", "4i", 0.3344, 0, 0.3342], ["Be", "4i", 0.3897, 0, 0.7174], ["Si", "4i", 0.0596, 0, 0.3837], ["Si", "4i", 0.2829, 0, 0.9345]], "relaxed_in": "r²SCAN", "starting_structure": "a calculated one from the Alexandria database"}, "ground_state": {"method": "r²SCAN", "program": "our DFT code", "energy_above_hull_meV_per_atom": 0, "magnetic_order": "none"}, "notes_on_the_results": {"notes": ["Within 1.5 eV of the Fermi level the density of states, per eV and atom and averaged over about 0.1 eV, is highest (5.05) at +1.30 eV. It stays above half of that from +0.68 to +1.43 eV. Within 1.5 eV of the Fermi level it is lowest (0.24) at −0.80 eV."]}, "run_times": {"this_property": ["Our DFT code, r²SCAN single point with density of states (9 atoms, 500 k-points, 2,916-point k-mesh for the density of states): 32 s on 16 vCPUs (Intel Xeon)."]}}